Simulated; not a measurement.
{"formula": "Bi2Se2S", "space_group": "R3m", "property": "Seebeck coefficient against doping and temperature", "of": {"carriers": "holes"}, "method": {"name": "Boltzmann equation at a constant relaxation time, on HSE06's bands with spin–orbit coupling, as our own script fitted them to its levels and r²SCAN's", "program": "The DFT code and BoltzTraP2 26.3.1", "known_error": "In our tests on 16 doped crystals with gaps under 1 eV in r²SCAN, it missed 66 measured coefficients by 20 μV/K in the median, and nine in ten by under 70. Our checks add no k-points between the lines that a note describes, so a value can occasionally be off by several times what they show, above all where many bands cross near an edge, as in a supercell."}, "notes": ["The undoped values hang on the gap, and the coefficient above all on the assumption that electrons and holes have the same relaxation time. At 300 K they hold only for a perfect crystal, since a real one's defects can outnumber so few carriers.", "Each mass is that of one parabolic band with as many holes and the same conductivity or Seebeck coefficient. Those are of the holes alone, and count the undoped crystal's own among them.", "The values without an axis are for grains of all orientations side by side.", "While one sign of carrier conducts, the coefficient depends on how the relaxation time changes with energy, and not on its length. The second set of values has scattering in proportion to the density of states, which in doped crystals missed measurements by more, nearly always falling short, and sometimes had the wrong sign.", "Doping only moves the Fermi level in the static crystal's bands, which is crude at 10²¹ per cm³. Phonon drag and polarons are left out, and whether the crystal can be so doped or so heated isn't calculated.", "The remaining notes are on the crystal's structure and ground state.", "The ground state's two gaps alone don't show whether spin–orbit coupling has inverted the bands.", "Without spin–orbit coupling, the gap in r²SCAN+rVV10 of a compound of Pb, Bi or Po can be far wider than the real one, as it is in PbTe and Bi₂Te₃.", "With spin–orbit coupling a gap in r²SCAN+rVV10 is usually too narrow, unless the bands are inverted, so it needn't be nearer the real one than the gap without."], "caution": "Some of these results are doubtful; see the notes after them.", "structure": {"cell": {"a": 4.104, "c": 28.899}, "sites": [["Bi", "3a", 0, 0, 0], ["Bi", "3a", 0, 0, 0.1981], ["Se", "3a", 0, 0, 0.3876], ["Se", "3a", 0, 0, 0.5985], ["S", "3a", 0, 0, 0.8168]], "relaxed_in": "r²SCAN+rVV10", "starting_structure": "a calculated one from the Open Quantum Materials Database"}, "values": {"net_doping_per_cm3": [1e+18, 1e+19, 1e+20, 1e+21], "seebeck_coefficient_microvolt_per_K": {"300 K": [416, 246, 159, 55], "600 K": [235, 421, 256, 110], "900 K": [-72, 234, 319, 158]}, "seebeck_coefficient_with_scattering_by_density_of_states_microvolt_per_K": {"300 K": [300, 117, 15, 29], "600 K": [-233, 213, 96, 43], "900 K": [-233, -199, 127, 64]}, "seebeck_coefficient_by_axis_microvolt_per_K": {"a": {"300 K": [418, 246, 154, 50], "600 K": [193, 412, 247, 102], "900 K": [-115, 186, 308, 149]}, "c": {"300 K": [406, 245, 187, 69], "600 K": [464, 460, 291, 132], "900 K": [284, 454, 356, 182]}}, "conductivity_over_relaxation_time_1e18_per_ohm_m_s": {"300 K": [0.062, 0.58, 4.8, 37], "600 K": [0.081, 0.46, 4.2, 34], "900 K": [0.6, 0.61, 3.7, 31]}, "conductivity_over_relaxation_time_by_axis_1e18_per_ohm_m_s": {"a": {"300 K": [0.077, 0.73, 6.0, 42], "600 K": [0.1, 0.55, 5.1, 38], "900 K": [0.8, 0.75, 4.2, 34]}, "c": {"300 K": [0.032, 0.29, 2.4, 28], "600 K": [0.038, 0.27, 2.6, 27], "900 K": [0.19, 0.33, 2.6, 25]}}, "undoped_seebeck_coefficient_microvolt_per_K": {"300 K": -296, "600 K": -165, "900 K": -106}, "undoped_seebeck_coefficient_with_scattering_by_density_of_states_microvolt_per_K": {"300 K": -549, "600 K": -332, "900 K": -229}, "undoped_seebeck_coefficient_by_axis_microvolt_per_K": {"a": {"300 K": -328, "600 K": -199, "900 K": -145}, "c": {"300 K": null, "600 K": 122, "900 K": 244}}, "undoped_conductivity_over_relaxation_time_1e18_per_ohm_m_s": {"300 K": 0.00063, "600 K": 0.087, "900 K": 0.63}, "undoped_conductivity_over_relaxation_time_by_axis_1e18_per_ohm_m_s": {"a": {"300 K": 0.00083, "600 K": 0.12, "900 K": 0.84}, "c": {"300 K": 0.00023, "600 K": 0.028, "900 K": 0.19}}, "undoped_carriers_of_each_sign_per_cm3": {"300 K": 2900000000000000.0, "600 K": 4.8e+17, "900 K": 4.2e+18}, "fermi_level_below_the_valence_band_top_eV": {"300 K": [-0.05, 0.02, 0.11, 0.25], "600 K": [-0.19, -0.08, 0.05, 0.23], "900 K": [-0.26, -0.19, -0.02, 0.2]}, "conductivity_mass_in_electron_masses": {"300 K": [0.45, 0.48, 0.58, 0.76], "600 K": [0.62, 0.62, 0.66, 0.82], "900 K": [0.75, 0.75, 0.77, 0.9]}, "seebeck_mass_in_electron_masses": {"300 K": [0.55, 0.66, 1.4, 1.8], "600 K": [1.4, 1.4, 1.7, 2.0], "900 K": [1.8, 1.8, 1.9, 2.2]}, "highest_power_factor_over_relaxation_time_1e10_W_per_m_K2_s": {"300 K": 18, "600 K": 43, "900 K": 78}, "doping_at_that_power_factor_per_cm3": {"300 K": 3e+20, "600 K": 6e+20, "900 K": 1e+21}, "seebeck_coefficient_at_that_power_factor_microvolt_per_K": {"300 K": 109, "600 K": 141, "900 K": 158}, "gap_of_these_bands_eV": 0.38}, "ground_state": {"method": "r²SCAN+rVV10", "program": "dft", "energy_above_hull_meV_per_atom": 23, "magnetic_order": "none"}, "notes_on_the_results": {"notes": ["The bands are r²SCAN's, corrected by a fit to HSE06's own levels at 46 k-points. Near the edges the fit misses a point that is left out of it by about 2 meV, on average.", "The bands have a gap of 0.38 eV, against a gap of 0.23 eV in r²SCAN with spin–orbit coupling.", "Within 0.3 eV of their top, the valence bands have maxima at Γ (one valley).", "The sums count the calculated bands' states within 1.2 eV of the band edges, with BoltzTraP2's limit on the Fermi function's argument (fd._FD_XMAX) set to 60. For the second set, our script finds the mean squared velocity at each energy in bins of 0.005 meV, on up to eight randomly shifted k-meshes.", "BoltzTraP2 interpolated the bands from 1,127 k-points that symmetry leaves distinct, and misses further points near the edges by about 1 meV. The crystal's lattice planes lie up to 9.6 Å apart, so each k-point near a band edge was put on a line of 16 across the zone, at right angles to those planes. As a check, the sums were repeated with lines of half as many, and with a Fourier series that is smoother from one line to the next, each time with other random shifts. That changes the given tables of Seebeck coefficients and conductivities by 4% or less, with a coefficient's size taken as at least 86 μV/K and at most 500. Any that it changes by over 5%, or doesn't give, is null, as is an axis's coefficient wherever its conductivity is. So is any mass or power factor that rests on one, or itself changes by over 10%, or whose best doping isn't settled.", "The undoped crystal's own electrons and holes change the coefficient by 10 μV/K or more up to 10¹⁸ per cm³ at 600 K and up to 10¹⁹ at 900 K, and the second set's often at heavier doping and lower temperature too. Those values, of which some even have their sign reversed, hang on the gap, and on giving electrons and holes the same relaxation time.", "The highest power factor is sought among the dopings of 10¹⁷ to 10²¹ per cm³ that give the coefficient the carriers' own sign, and leave the Fermi level within 0.5 eV of the gap. At 900 K it is still rising at one of those limits.", "The remaining notes are on the crystal's structure and ground state.", "The crystal lies 23 meV per atom above another structure of this formula, one built by analogy with a form of Bi₂Te₂S, in space group R-3m."]}, "run_times": {"this_property": ["r²SCAN single point, 2 runs (5 atoms): 7 s (100 k-points) and 9 s (338 k-points) on 4 vCPUs (AMD EPYC).", "r²SCAN single point with band energies, 2 runs (5 atoms, 200 k-points): 10 s (bands at 7 k-points) and 19 s (bands at 104 k-points) on 4 vCPUs (AMD EPYC).", "r²SCAN+SOC single point with band energies, 3 runs (5 atoms, 144 k-points): from 8 s (bands at 45 k-points) to 27 s (bands at 161 k-points) on 16 vCPUs (Intel Xeon), summing to 57 s.", "r²SCAN+SOC single point with band energies, 2 runs (5 atoms, 144 k-points): 16 s (bands at 17 k-points) and 18 s (bands at 8 k-points) on 4 vCPUs.", "Gaussian-process model of a hybrid's correction to the bands, 3 runs: 2 s each on 4 vCPUs (AMD EPYC), summing to 6 s.", "HSE06+SOC single point with band energies, 2 runs (5 atoms, 49 k-points, light settings): 3.6 min (bands at 17 k-points) and 5.0 min (bands at 21 k-points) on 16 vCPUs (Intel Xeon).", "r²SCAN+SOC single point with band energies, 5 runs (5 atoms, 144 k-points): from 53 s to 58 s (both of those: bands at 179 k-points) on 16 vCPUs (Intel Xeon), summing to 4.6 min.", "BoltzTraP2, band interpolation and Boltzmann transport, 3 runs (5 atoms, 8 bands): from 35 s to 71 s (both of those: 1,127 irreducible k-points) on 4 vCPUs (AMD EPYC), summing to 2.5 min.", "BoltzTraP2, band interpolation and search for valleys (5 atoms, 8 bands, 237 irreducible k-points): 22 s on 4 vCPUs (AMD EPYC).", "Together these used 4.0 vCPU-hours."]}}